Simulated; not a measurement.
{"film": "amorphous In–Ga–Zn oxide (In:Ga:Zn = 5:1:6)", "defect": "one N in place of an O", "series": "N atoms in place of O in amorphous In–Ga–Zn oxide (In:Ga:Zn = 5:1:6), from site to site", "method": "Plane-wave PAW DFT in our DFT code, at the one k-point (¼, ¼, ¼) and at the film's own fixed lattice. r²SCAN found the structures, with the middle of a smooth cutoff at 330 eV in the searches and then at 540 eV. HSE06, DD-PBE0 and HISS are single points at those structures, at 510 eV. DD-PBE0 has 1/ε∞ = 0.256 of exact exchange, by the film's calculated ε∞, and HISS is a double range-separated hybrid. An even number of electrons was relaxed without spin, and then tested for a lower magnetic state in r²SCAN, but not in the hybrids. \"HSE06, relaxed\" is no single point, but has each structure converged again in HSE06. At each charge DFT relaxed starting structures about the site. Where a first round of those gave a form of the wanted sort, with an even number of electrons, a learned potential proposed more. The lowest form of that sort was taken, which needn't be the lowest in the cell. Where hops were searched, it then settled, step by step, into any lower minimum that it reaches with its charge kept, either over less than 0.2 eV or, if that minimum is no hop away, by a way no higher than its lowest hop. The film wasn't annealed about it. At −1 it's the ion N³⁻ at the chosen O's site, or within 2.5 Å of it. At 0 that N has one hole, and at +1 it's bonded to a neighbouring O, wherever the two then lie. A lone N with two holes, or one that is bonded to several O, wasn't searched. A single hole counts as trapped if two atoms have at least 0.45 of its spin in r²SCAN, by Hirshfeld's moments. r²SCAN tends to spread a hole, and to distort the film too little about it. It may find none where a hybrid would, and the hybrids' single points may bind one too weakly. That, or a missed form, would make the correlation energy U too low. A formation energy has the Fermi level at the same method's conduction edge, counts N from ½N₂ and O from ½O₂ at rest, and has Kumagai and Oba's correction for a charge's images. A level (q/q′) is the Fermi level at which those charges' lowest forms tie. Unless they say otherwise, levels are counted from the same method's conduction edge in the perfect cell, with its atoms at rest, so a positive one is in the band. The valence edge is that cell's highest filled level, and a level under it means that the holes would rather be in the band. Two charges' forms may lie at different places, and what is calculated from both then includes the energy of that move. The edges are from a 2×2×2 mesh through Γ. Electrons that spread over more than a quarter of the atoms are the band's, and give no value. Atoms' charges and spins, lengths and harmonic wavenumbers are r²SCAN's, the last with all but the defect's own atoms held. A free energy adds the ideal gases, those atoms' modes and an O₂'s spin states, less the chosen O's three modes for each O of the film that those atoms include or replace, and no other change in the film's vibrations or edges. To see whether the glass itself had relaxed, each of r²SCAN's forms was undone and relaxed, which can miss a gain. A form one hop away wasn't, and may include one. It's the end of a hop that was recorded, and others may end lower. In, Ga and Zn count as bonded to O, F or N within 2.65, 2.35 and 2.5 Å, and to Cl within 0.35 more. Two anions are bonded within 2.1 Å, or 2.3 with Cl. A metal's count of O leaves out an added O₂. Its bond to O is broken or made if it passes that length by 0.15 Å on both sides. Coordinates are in Å from the middle of the defect's anions, or from the O that has most of a lone hole, as are a form's distances to the chosen site and to other forms. The film's change leaves out any atom that is added or taken out, with its bonds.", "film's_making": "The film is modelled by 7 cubic, periodic and stoichiometric cells of 162 atoms, with no surface and no hydrogen of their own. A learned potential cooled each from a melt, at 10 K/ps from 1,900 to 700 K, at no pressure. 1 more of this film's cells was dropped for beginning to crystallise. r²SCAN relaxed the cells to zero pressure, though a cube keeps a shear stress of about 1 GPa, and aged them: it put a vacancy (neutral, and +2) or a proton at each O, or a hydride beside each metal atom, relaxed, undid that and relaxed again, and kept any form that was over 0.04 eV lower with no O–O or metal–metal bond. A wider search can still find lower ones. A sputtered or ALD film isn't made so, and its structure may differ.", "known_errors": "At 30 sites of ten such defects in three compositions, r²SCAN's search was repeated with up to twice the starts and other random shakes. Of their 55 forms, 51 kept their energy within 0.05 eV. The other four differed by 0.3 to 0.5 eV (20 to 35% of r²SCAN's mean gap), two each way, so a search can miss a lower form. In cells four times as large, relaxed again in r²SCAN at the lower cutoff and with no new search, 55 formation energies moved by 0.13 eV, and 39 levels by 0.12 (root mean squares; both about 9% of that gap). Those of charged added O, of two holes and of two trapped electrons moved by up to 0.5. At the same structures, 16 r²SCAN levels differed in VASP by 0.04 eV, and 47 formation energies by 0.08 (root mean squares; 3 and 6% of that gap). From each method's conduction edge, 27 two-electron levels of added O, and of N, F or Cl in an O's place, lay on average 0.60 eV higher in r²SCAN than in the RPA with G₀W₀'s edge, and 0.42 higher in HSE06 (20 and 14% of G₀W₀'s gap). DD-PBE0's and HISS's differed from the RPA's by 2 and 4% of it (root mean squares).", "lab_check": "No energy or level of this defect in an amorphous film was compared with a measurement, so those and their trends with composition are unchecked. In crystals, the enthalpies of making Zn₃N₂, GaN and InN from their metals' oxides and N₂, with O₂ given off, were compared with measured ones, at 298 K and with r²SCAN's harmonic modes. HSE06's were 8% too low (0.39 eV for each N; a root mean square), which misses our bar of 0.2 eV, DD-PBE0's 8%, r²SCAN's 6% and HISS's 3%. HSE06's changes between metals were off by 22% of the measured changes, within our bar of 50%. In crystalline ZnO, the (0/−1) level's depth under the conduction edge was compared with a measured optical threshold. HSE06's was 45% too shallow (0.95 eV), which misses our bar of 0.3 eV, r²SCAN's 72%, DD-PBE0's 30% and HISS's 27%, though a threshold can overstate a level's depth. There HSE06 puts most of the neutral form's hole on N, as is observed. The level's change between oxides is unchecked. HSE06's gap of amorphous InGaZnO₄ is 21% under measured ones, and DD-PBE0's and HISS's are 8 to 9% over.", "cell": {"atoms": "In30 Ga6 Zn36 O90", "side_Å": 12.75, "film's_density_g/cm³": 6.14}, "site": "cell 6, site 120 (In2Zn2), an O that was chosen at random, apart from its cell's others", "that_O_in_the_perfect_film": {"its_metals_(and_how_many_O_each_has)": "Zn at 1.99 Å (4 O), In at 2.05 Å (6 O), Zn at 2.12 Å (4 O), In at 2.31 Å (6 O)", "Bader_charge_e": -1.29, "electron's_potential_energy_over_the_mean_at_O_eV": 0.34, "atoms_within_3.5_Å_of_it_xyz": "O 0.00 0.00 0.00; Zn 0.32 -0.28 1.95; In -0.19 0.47 -1.98; Zn -2.01 0.29 0.62; In 1.88 -1.29 -0.33; O -1.53 -1.03 2.04; O 0.42 -2.79 -0.25; O 1.94 -1.32 1.83; O 1.94 -0.46 -2.28; O 1.24 2.18 -1.75; Zn -1.04 -2.67 1.09; O -1.86 1.92 -1.60; O -1.64 -1.41 -2.38; O 0.49 1.29 3.00; O -2.41 1.94 1.60"}, "cell's_gap_eV": {"r²SCAN": 1.11, "HSE06": 2.22, "DD-PBE0": 2.97, "HISS": 3.1, "HSE06, relaxed": 2.29}, "calculated_static_permittivity_in_the_correction": 13.6, "charges": [{"charge": "+1", "starting_structures": "33, of which 3 shared their charge with a band, or had no bond to hold it", "it_is": "N bonded to an O", "bonds": ["O–N at 1.514 Å"], "its_anions": [{"atom": "O", "its_metals_(and_how_many_O_each_has)": "In at 2.16 Å (5 O), In at 2.54 Å (6 O)", "Bader_charge_e": -0.82}, {"atom": "N", "its_metals_(and_how_many_O_each_has)": "Zn at 2.04 Å (3 O), In at 2.14 Å (4 O), In at 2.26 Å (5 O)", "Bader_charge_e": -0.83}], "from_the_chosen_site_Å": 1.71, "film's_change": {"furthest_move": "O by 0.93 Å", "move_over_0.5_Å": "3 O, 2 Zn and 1 In", "bonds_broken": "2 In–O", "bonds_made": "3 In–O and 1 Zn–O"}, "atoms_within_3.5_Å_xyz": "O 0.34 0.64 -0.23; N -0.34 -0.64 0.23; In -1.82 -0.97 -1.28; In 2.27 0.15 -1.08; Zn -0.58 -1.08 2.21; In 0.99 -2.46 0.19; O 1.30 -1.71 -1.74; O -2.82 0.94 -0.82; In -0.02 2.09 -2.28; O -1.04 0.18 -2.93; O 3.02 -1.22 0.35", "its_own_atoms'_wavenumbers_cm⁻¹": [692, 591, 478, 384, 300, 232], "highest_filled_Kohn–Sham_level,_where_it's_over_the_valence_edge_and_lies_at_the_defect,_from_the_conduction_edge_eV": {"r²SCAN": -0.59, "HSE06": -1.49, "DD-PBE0": -2.23, "HISS": -2.3, "HSE06, relaxed": -1.43}, "formation_energy_eV": {"r²SCAN": 5.43, "HSE06": 5.57, "DD-PBE0": 5.93, "HISS": 6.36, "HSE06, relaxed": 5.59}, "of_which_the_images'_correction_in_r²SCAN_eV": 0.06, "to_add_for_a_free_energy_eV": {"against": "1 bar of N₂ and 0.2 bar of O₂"}}, {"charge": "0", "starting_structures": "7, of which 1 shared their charge with a band, or had no bond to hold it", "its_anions": [{"atom": "N", "its_metals_(and_how_many_O_each_has)": "Zn at 2.00 Å (3 O), In at 2.09 Å (5 O), Zn at 2.10 Å (3 O), In at 2.36 Å (5 O)", "Bader_charge_e": -1.13, "spin": 0.8}], "atoms_with_at_least_0.1_of_the_hole's_spin": [{"atom": "N", "its_metals_(and_how_many_O_each_has)": "Zn at 2.00 Å (3 O), In at 2.09 Å (5 O), Zn at 2.10 Å (3 O), In at 2.36 Å (5 O)", "Bader_charge_e": -1.13, "spin": 0.8, "is_the_defect's_own_atom": true}], "from_the_chosen_site_Å": 0.03, "film's_change": {"furthest_move": "In by 0.08 Å"}, "atoms_within_3.5_Å_xyz": "N 0.00 0.00 0.00; Zn 0.34 -0.32 1.94; In -0.19 0.38 -2.05; Zn -1.98 0.28 0.62; In 1.94 -1.30 -0.32; O -1.53 -1.07 2.05; O 0.40 -2.75 -0.25; O 1.96 -1.37 1.86; O 1.24 2.12 -1.77; O 1.99 -0.51 -2.30; Zn -1.05 -2.71 1.12; O -1.85 1.92 -1.63; O -1.64 -1.45 -2.40; O 0.50 1.26 2.99; O -2.41 1.92 1.59", "formation_energy_eV": {"r²SCAN": 4.31, "HSE06": 4.37, "DD-PBE0": 4.37, "HISS": 4.45, "HSE06, relaxed": 4.37}}, {"charge": "−1", "starting_structures": "25", "it_is": "a nitride ion", "its_anions": [{"atom": "N", "its_metals_(and_how_many_O_each_has)": "Zn at 1.95 Å (3 O), Zn at 2.02 Å (3 O), In at 2.02 Å (4 O), In at 2.21 Å (5 O)", "Bader_charge_e": -1.54}], "from_the_chosen_site_Å": 0.11, "film's_change": {"furthest_move": "O by 0.55 Å", "move_over_0.5_Å": "1 O", "bonds_made": "1 In–O"}, "atoms_within_3.5_Å_xyz": "N 0.00 0.00 0.00; Zn 0.39 -0.14 1.90; Zn -1.90 0.30 0.61; In -0.09 0.75 -1.87; In 1.82 -1.20 -0.37; O -1.49 -1.00 2.14; O 0.49 -2.83 -0.25; Zn -0.97 -2.55 1.05; O 1.98 -1.28 1.85; O 2.06 -0.30 -2.31; O 1.36 2.39 -1.72; O -1.85 2.12 -1.63; O -1.69 -1.40 -2.41; O 0.52 1.39 3.04; O -2.39 1.99 1.57", "its_own_atoms'_wavenumbers_cm⁻¹": [742, 500, 262], "highest_filled_Kohn–Sham_level,_where_it's_over_the_valence_edge_and_lies_at_the_defect,_from_the_conduction_edge_eV": {"r²SCAN": 0.04, "HSE06": -0.74, "DD-PBE0": -1.47, "HISS": -1.44, "HSE06, relaxed": -0.94}, "formation_energy_eV": {"r²SCAN": 4.66, "HSE06": 4.41, "DD-PBE0": 4.1, "HISS": 4.22, "HSE06, relaxed": 4.35}, "of_which_the_images'_correction_in_r²SCAN_eV": 0.1, "to_add_for_a_free_energy_eV": {"against": "1 bar of N₂ and 0.2 bar of O₂", "100 °C": -0.05}}], "between_the_charges'_forms_in_r²SCAN_Å": {"+1 and 0": 1.7, "+1 and −1": 1.8, "0 and −1": 0.1}, "levels_from_the_conduction_edge_eV": {"(+1/−1)": {"r²SCAN": -0.39, "HSE06": -0.58, "DD-PBE0": -0.91, "HISS": -1.07, "HSE06, relaxed": -0.62}, "(+1/0)": {"r²SCAN": -1.12, "HSE06": -1.2, "DD-PBE0": -1.55, "HISS": -1.92, "HSE06, relaxed": -1.22}, "(0/−1)": {"r²SCAN": 0.34, "HSE06": 0.04, "DD-PBE0": -0.27, "HISS": -0.23, "HSE06, relaxed": -0.02}}, "those_levels_over_the_valence_edge_eV": {"(+1/−1)": {"r²SCAN": 0.72, "HSE06": 1.64, "DD-PBE0": 2.05, "HISS": 2.03, "HSE06, relaxed": 1.66}, "(+1/0)": {"r²SCAN": -0.02, "HSE06": 1.02, "DD-PBE0": 1.41, "HISS": 1.19, "HSE06, relaxed": 1.07}, "(0/−1)": {"r²SCAN": 1.45, "HSE06": 2.26, "DD-PBE0": 2.7, "HISS": 2.88, "HSE06, relaxed": 2.26}}, "correlation_energy_U,_the_second_electron's_level_less_the_first's_eV": {"r²SCAN": 1.46, "HSE06": 1.24, "DD-PBE0": 1.28, "HISS": 1.69, "HSE06, relaxed": 1.19}, "stablest_of_these_charges_at_the_conduction_edge,_before_any_hop": {"r²SCAN": "0", "HSE06": "0", "DD-PBE0": "−1", "HISS": "−1", "HSE06, relaxed": "−1"}, "those_methods_agree_on_it": false, "formation_energy_of_this_site's_bare_vacancy,_before_any_settling_elsewhere,_by_charge_eV": {"+2": {"r²SCAN": 3.2, "HSE06": 3.46, "DD-PBE0": 4.14, "HISS": 4.58, "HSE06, relaxed": 3.52}, "0": {"r²SCAN": 3.31, "HSE06": 2.99, "DD-PBE0": 3.02, "HISS": 3.41, "HSE06, relaxed": 2.98}}, "energy_of_filling_it_from_½N₂,_with_electrons_at_the_conduction_edge_eV": {"from charge 0 to −1": {"r²SCAN": 1.35, "HSE06": 1.42, "DD-PBE0": 1.08, "HISS": 0.81, "HSE06, relaxed": 1.36}, "from charge +2 to −1": {"r²SCAN": 1.46, "HSE06": 0.95, "DD-PBE0": -0.03, "HISS": -0.36, "HSE06, relaxed": 0.83}}, "notes": ["At charge −1, in r²SCAN, the highest filled level lies over the conduction edge or within 0.3 eV of it, so in a larger cell the band may take its electrons.", "In r²SCAN the level (+1/0) is under the valence edge, so that charge's holes would rather be in the band."], "note_on_the_runs": "A run of rough relaxations has up to four, with the time of all and the steps of the longest.", "run_times": ["rough r²SCAN relaxations of a search, in our DFT code, 32 runs (162 atoms): 82 to 2,446 s each on 4 vCPUs (AMD EPYC, Intel Xeon).", "relaxations with a learned potential, and not DFT, 2 runs (162 atoms): 6 to 8 s each on one shared H100.", "r²SCAN relaxation and single point, in our DFT code, 4 runs (162 atoms): 147 to 293 s each on 8 vCPUs (AMD EPYC, Intel Xeon).", "single points in HSE06, DD-PBE0, HISS, with the search for lower states, in our DFT code, 3 runs (162 atoms): 38 to 88 s each on one H100.", "HSE06 relaxation and single point, in our DFT code, 3 runs (162 atoms): 24 to 42 s each on one H100.", "r²SCAN force constants by finite differences, in our DFT code, 3 runs (162 atoms): 240 to 773 s each on 8 vCPUs (AMD EPYC, Intel Xeon).", "the molecule N₂ in each method, with its modes, in our DFT code (2 atoms): 102 s on 8 vCPUs (AMD EPYC).", "the molecule O₂ in each method, in our DFT code (2 atoms): 66 s on one H200.", "rough r²SCAN relaxations of a search, in our DFT code (162 atoms): 48 s on 8 vCPUs (AMD EPYC).", "single points in HSE06, DD-PBE0, HISS, with the search for lower states, in our DFT code (162 atoms): 60 s on one H200.", "HSE06 relaxation and single point, in our DFT code (162 atoms): 27 s on one H200.", "single points in r²SCAN, HSE06, DD-PBE0, HISS, with the search for lower states, in our DFT code (162 atoms): 116 s on one H200.", "single points in HSE06, with the search for lower states, in our DFT code (162 atoms): 39 s on one H200."]}